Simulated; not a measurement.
{"formula": "CaAu2InAl", "space_group": "P4/nmm", "property": "orbital make-up of the electronic states", "method": {"name": "r²SCAN, with Löwdin's projections of the states", "program": "our DFT code", "known_error": "In our tests on 61 crystals, our DFT code and VASP agreed within 0.05 eV on a centre and 1 point on a share nine times in ten, but another choice of orbitals often changes a share by 10 to 60% of itself, and typically moves a centre by 0.1 eV, or by 0.3 for an early metal's d and 0.7 for a metal's p."}, "notes": ["Our DFT code projects the states on free atoms' orbitals, made orthogonal by Löwdin's method, and our own script averages over energy, so counts and shares are approximate.", "A shell's centre is the mean energy of the middle 80% of its filled states, over all its element's atoms, and its marks are the means around their 10% and 90% points. Its count includes its share of the bonds, so a formally empty shell has one too.", "Energies are from the Fermi level, and states are counted down to −12 eV, or −17 for In 5s, In 5p and Al 3p. A shell may have gaps between its marks, so its centre is a mean and needn't be a level. Weight in a distant band can pull a mark far out, and the centre too.", "Densities of states are of both spins, and are converged to about 5%, except beside narrow peaks and in dips. Those at the Fermi level are averaged over about 0.1 eV, so beside a steep edge they take in its tail.", "The rest of the states lies in shells that aren't named, such as most elements' outer s, or in no orbital, as between the atoms. Most metals' empty p shells aren't projected on, so their neighbours' counts and shares take in part of that weight.", "The empty d shell of Ca is projected on for the shares, and not for the counts.", "The d shell of Ca is wide enough to take in part of the neighbours' states, so its weight at the Fermi level can be too high.", "These states are calculated without spin–orbit coupling, which would split Au 5d and In 5p."], "values": {"filled_shells": {"Au 5d": {"electrons_per_atom": 9.6, "centre_eV": -5.25, "lower_mark_eV": -6.4, "upper_mark_eV": -4.2}, "In 5s": {"electrons_per_atom": 1.3, "centre_eV": -5.68, "lower_mark_eV": -8.9, "upper_mark_eV": -1.6}, "In 5p": {"electrons_per_atom": 2.5, "centre_eV": -3.12, "lower_mark_eV": -7.4, "upper_mark_eV": -0.4}, "Al 3p": {"electrons_per_atom": 2.6, "centre_eV": -3.25, "lower_mark_eV": -6.7, "upper_mark_eV": -0.4}}, "states_at_the_fermi_level_per_eV_per_atom": 0.38, "mean_states_per_eV_per_atom_in_ranges_from_the_fermi_level": {"−1.5 to 0 eV": 0.39, "−0.3 to 0 eV": 0.42, "0 to 0.3 eV": 0.39, "0 to 1.5 eV": 0.36}, "shares_at_the_fermi_level_percent": {"Al 3p": 28, "In 5p": 24, "Ca 3d": 22, "Au 5d": 9, "In 5s": 3, "the rest": 16}, "states_at_the_fermi_level_per_eV_per_atom_of_its_element": {"Ca 3d": 0.41, "Au 5d": 0.084, "In 5s": 0.052, "In 5p": 0.45, "Al 3p": 0.53}}, "structure": {"origin_choice": 2, "cell": {"a": 4.46, "c": 10.952}, "sites": [["Ca", "2c", 0.25, 0.25, 0.2381], ["Au", "2a", 0.75, 0.25, 0], ["Au", "2c", 0.25, 0.25, 0.6596], ["In", "2b", 0.75, 0.25, 0.5], ["Al", "2c", 0.25, 0.25, 0.8841]], "relaxed_in": "r²SCAN", "starting_structure": "a calculated one from the Open Quantum Materials Database"}, "ground_state": {"method": "r²SCAN", "program": "our DFT code", "energy_above_hull_meV_per_atom": 4, "magnetic_order": "none"}, "notes_on_the_results": {"notes": ["Within 1.5 eV of the Fermi level the density of states, per eV and atom and averaged over about 0.1 eV, is highest (0.44) at −0.25 eV. Within 1.5 eV of the Fermi level it is lowest (0.31) at +1.15 eV."]}, "run_times": {"this_property": ["Our DFT code, r²SCAN single point with density of states, 2 runs (10 atoms, 256 k-points, 1,350-point k-mesh for the density of states): 13 to 19 s each on 16 vCPUs (AMD EPYC).", "Of these, the runs added for the analysis of the shells (methods run: r²SCAN) used 3.5 vCPU-minutes.", "Of these, the runs added for the analysis of the Fermi level (methods run: r²SCAN) used 5.1 vCPU-minutes.", "A calculation may also rest on runs that weren't added for it."]}}